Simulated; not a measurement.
{"formula": "CsCdBr3", "space_group": "P6_3/mmc", "property": "point defect", "of": {"defect": "interstitial H"}, "method": {"name": "r²SCAN+rVV10 supercell at one k-point, searched from several starting structures in PBEsol, corrected for its size, and set against HSE06's band edges", "program": "VASP 6.6.1, with our DFT code for the band edges and the permittivity, and pydefect 0.10.1 for the correction", "known_error": "Hydrogen's levels were 0.07 eV from measured ones on average in eight semiconductors, though in wide gaps it came out deep where a shallow state is also seen; formation energies were 0.5 eV off for Schottky and Frenkel pairs, nearly all in halides, and a like calculation of neutral oxygen vacancies was 0.8 eV off."}, "notes": ["Charges from +1 to −1 were calculated, in a supercell of 50 atoms whose images lie 10.1 Å apart. There, at one mean-value k-point, away from Γ, VASP relaxed ten defect structures with PBEsol, and then, with r²SCAN+rVV10, the best at each charge that the defect held. A relaxation stops, often at its first step in the second functional, once it is predicted to gain under 4 meV more in the first or 8 meV in the second, and that gain is counted. One that runs out of steps may have up to 50 meV left. The size correction (after Kumagai and Oba) uses a static permittivity of 6.8 to 10.9 by axis.", "Only its likeliest places were calculated, so a lower one may have been missed. Only the nearest neighbours are listed, so longer bonds may be left out. HSE06 often makes so wide a gap too narrow, by a few tenths of an eV or, in the widest, by over 2 eV, so levels may lie further from one edge or both than is given, and one just inside the true gap may be missed. The edges' error also passes into the formation energies of charged states, and of those with a shallow or localised carrier.", "The remaining notes are on the crystal's structure and ground state.", "The gap of a halide in r²SCAN+rVV10 is typically 25 to 35% too narrow, by our tests."], "structure": {"cell": {"a": 7.637, "c": 6.656}, "sites": [["Cs", "2c", "1/3", "2/3", 0.25], ["Cd", "2a", 0, 0, 0], ["Br", "6h", 0.8321, 0.6642, 0.25]], "relaxed_in": "r²SCAN+rVV10", "starting_structure": "a measured one from the Crystallography Open Database"}, "values": {"host_band_gap_eV": 4.12, "stable_charges": [1, -1], "transition_levels": [{"charges": "+1/-1", "above_valence_band_eV": 2.62, "below_conduction_band_eV": 1.5}], "formation_energy_with_fermi_level_at_valence_band_top_eV": {"+1": -0.18, "0": 2.92, "-1": 5.07}, "formation_energy_with_fermi_level_in_mid_gap_eV": 1.88, "growth_for_these_energies": {"favours_the_defect": "most", "chemical_potentials_from_elements_at_0_K_eV": {"H": -0.71}, "in_equilibrium_with": ["H₂ gas at 1000 K and 1 bar"]}, "capture_of_a_carrier": {"charge_before": -1, "captures": "hole", "zero_phonon_line_eV": 2.14, "relaxation_energy_eV": 1.32, "mean_phonon_energy_meV": 29, "huang_rhys_factor": 45.1, "classical_barrier_to_nonradiative_capture_eV": 0.13, "emission_peak_if_radiative_eV": 0.83, "emission_width_at_300_K_eV": 0.65}}, "ground_state": {"method": "r²SCAN+rVV10", "program": "our DFT code", "energy_above_hull_meV_per_atom": 0, "magnetic_order": "none"}, "notes_on_the_results": {"notes": ["Aligned by the mean electrostatic potential, HSE06's valence-band top lies 0.41 eV below r²SCAN+rVV10's, and its conduction-band bottom 0.19 eV above r²SCAN+rVV10's, whose gap is 3.51 eV with the supercell's settings. Unless it is said below, a deep level stays put while those edges move, so its depth changes by that edge's shift.", "The level (+1/−1) takes more than one electron at once (negative U), and there the charge 0 lies 0.48 eV higher.", "At a charge of +1, it has 2 Br at 1.71 Å. At a charge of −1, it has 1 Cd at 1.70 Å, and one Br atom has moved 0.9 Å away from it.", "At a charge of −1 the defect can capture a hole from the valence-band top, which frees 2.14 eV. The atoms then move, by 10.2 amu^½ Å in mass-weighted distance, and give 1.32 eV to phonons, so the emission peaks at 0.83 eV. Of that relaxation, 0.27 eV is the correction for the cell's size, mostly for the ions' polarisation beyond it. The motion and its forces are only those within the cell. By the forces that set off that motion, the phonons' mean energy is 29 meV, and so the Huang–Rhys factor is 45. That makes the band 0.46 eV wide at half its height in the cold, and 0.65 eV at 300 K. The two states' parabolas cross 0.13 eV up, which is the classical barrier to capture without light. Any error in HSE06's gap passes into these energies. This capture is at the level (0/−1), 2.14 eV above the valence-band top and 1.98 eV below the conduction-band bottom. That isn't among the levels above, since the state at a charge of 0 misses being stable by 0.48 eV where it comes nearest. In that state, with one unpaired electron and 75% of the atoms' spin on one Br, one H and one Cd, it has 1 Br at 1.84 Å and 1 Cd at 1.87 Å. Stiff modes rule the phonons' mean energy, so the Huang–Rhys factor is a lower bound. The hole is taken from its band's edge, though by this method it first traps itself in this crystal, by 0.40 eV, which would lower the zero-phonon line by as much. In our tests in GaN, this method's emission peaks were 0.15 to 0.9 eV too low.", "H₂ is taken as no richer than at 1000 K and 1 bar, and all else is at 0 K. Steam and hydrogen's other gaseous compounds are counted only as solids at 0 K, so in a crystal that hydrogen reduces easily the true formation energy is higher. With the Fermi level less than 0.18 eV above the valence-band top its energy is below zero, so it would form until it had pushed the Fermi level back.", "The remaining notes are on the crystal's structure and ground state.", "The crystal's relaxation began in space group P6_3mc with 10 atoms in the primitive cell, and ended within 0.03 Å of the higher symmetry of space group P6_3/mmc."]}, "run_times": {"this_property": ["Our DFT code, r²SCAN single point, 2 runs (10 atoms): 8 s (36 k-points) and 14 s (150 k-points) on 4 vCPUs (AMD EPYC).", "Our DFT code, r²SCAN single point with band energies, 2 runs (10 atoms, 36 k-points): 10 s (bands at 8 k-points) and 17 s (bands at 40 k-points) on 4 vCPUs (AMD EPYC).", "Our DFT code, HSE06 single point with band energies (10 atoms, 3×3×3 k-mesh, bands at 1 k-point): 64 s on 16 vCPUs (Intel Xeon).", "Our DFT code, r²SCAN single point with band energies (10 atoms, 80 k-points, bands at 4 k-points): 14 s on 4 vCPUs (Intel Xeon 6975P-C).", "Our DFT code, r²SCAN DFPT Γ-point phonons, permittivity and Born charges with their ground state (10 atoms, 36 k-points, further k-points of its own for the field's response): 2.8 min on 4 vCPUs (Intel Xeon Platinum 8175M).", "pydefect, finite-size charge corrections, 11 runs: 2 to 4 s each on 4 vCPUs (AMD EPYC), summing to 26 s.", "Its runs, timed or not, include those on the perfect crystal, and any on an element, but not those behind its hull of competing phases."]}}